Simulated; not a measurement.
{"formula": "VAl3", "space_group": "I4/mmm", "property": "relaxed structure and ground state", "method": {"name": "SCAN", "program": "VASP 6.6.1", "in_general": "The crystal is relaxed with density functional theory in VASP, a plane-wave PAW code, using SCAN, a meta-GGA functional, with spin. DFT starts from a learned potential's guess (PET-MAD or PET-OMat) where that lies near the starting structure, and from the starting structure too where the guess goes far. A few collinear magnetic orders are tried wherever a moment survives, and the relaxation keeps the starting symmetry unless such an order lowers it. All this is at 0 K, for perfectly ordered crystals, without zero-point energy, spin–orbit coupling, a Hubbard U or long-range dispersion forces. VASP gives the energies, forces and stresses, and our own optimiser moves the atoms and the cell, with the stress corrected for the finite cutoff."}, "values": {"volume_Å3_per_atom": 14.45, "density_g_per_cm3": 3.79, "formation_energy_eV_per_atom": -0.324, "band_gap_eV": 0.0, "magnetic_order": "antiferromagnetic", "net_spin_moment_μB_per_formula_unit": 0.0, "largest_atomic_spin_moment_μB": 0.35}, "structure": {"cell": {"a": 3.746, "c": 8.241}, "sites": [["V", "2a", 0, 0, 0], ["Al", "2b", 0, 0, 0.5], ["Al", "4d", 0, 0.5, 0.25]], "relaxed_in": "SCAN", "starting_structure": "a calculated one from the Materials Project", "before_relaxation": {"space_group": "I4/mmm", "cell": {"a": 3.741, "c": 8.238}, "sites": [["V", "2a", 0, 0, 0], ["Al", "2b", 0, 0, 0.5], ["Al", "4d", 0, 0.5, 0.25]]}}, "notes_on_the_results": {"notes": ["Relaxed VAl₃: space group I4/mmm, 4 atoms in the primitive cell, 14.45 Å³ per atom, 3.79 g/cm³", "Neighbours: V has 12 Al (4 at 2.65 and 8 at 2.78 Å) [cuboctahedron]. Al1 has 4 V at 2.65 Å and 8 Al at 2.78 Å [cuboctahedron]. Al2 has 8 Al (4 at 2.65 and 4 at 2.78 Å) and 4 V at 2.78 Å [cuboctahedron]. The shortest V–V distance is 3.75 Å.", "Formation energy: −0.324 eV per atom, from bcc V (space group Im-3m, ferromagnetic in SCAN, unlike the real metal) and fcc Al (space group Fm-3m).", "Magnetism: antiferromagnetic, with no net moment. Spins are opposed in all of the V–V pairs at 3.75 Å and in half at 4.90 Å. The spins form alternating (110) layers, 2.6 Å apart. The moments within atomic spheres, whose radii are about 0.4 of each atom's shortest bond and so grow with it, are V ±0.35 μB. A first search missed these moments, which only some starts reach. DFT often gives such a metal moments that the real one lacks, so these may not be real.", "This is the lowest state found from six collinear starts. On the structure relaxed from parallel spins, rougher runs with fewer k-points give the states these energies in meV per V, by the share of V–V pairs that are opposed: this order (all at 3.74 Å and half at 4.89 Å), −16.2; half at 3.74 Å and half at 4.89 Å, −15.6; none at 3.74 Å and all at 4.89 Å (0.5 μB on V), −9.0; no moments, 0. With each relaxed and with the full k-points, this state lies 22 meV per V below the state without moments.", "Band gap (SCAN): none, as the valence and conduction bands overlap, by at least 0.09 eV. The density of states at the Fermi level, averaged over about 0.1 eV, is 0.16 per eV per atom."]}, "run_times": {"this_calculation": ["VASP, SCAN single point, 12 runs (light settings): from 46 s (4 atoms, 432 k-points) to 14 min (8 atoms, 256 k-points, spin-polarised) on 4 vCPUs (Intel Xeon), summing to 40 min.", "VASP, SCAN single point (8 atoms, 1,000 k-points, spin-polarised): 65 min on 16 vCPUs (AMD EPYC).", "The learned potential PET-OMat, finite-difference Hessian to precondition DFT's relaxation, 5 runs: from 9 s to 13 s (both of those: 4 atoms) on 4 vCPUs (AMD EPYC), summing to 56 s.", "VASP, SCAN relaxation, 2 runs (4 atoms, 3 steps): 2.3 min (144 k-points) and 3.6 min (400 k-points) on 4 vCPUs (Intel Xeon).", "VASP, SCAN relaxation, 3 runs (3 steps): from 3.9 min (4 atoms, 2,025 k-points) to 40 min (8 atoms, 1,000 k-points, spin-polarised) on 16 vCPUs (AMD EPYC), summing to 48 min.", "VASP, SCAN single point with band energies (8 atoms, 1,000 k-points, bands at 729 k-points, spin-polarised): 86 min on 16 vCPUs (AMD EPYC).", "Together these used 56 vCPU-hours."]}}